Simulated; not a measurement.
{"formula": "Mo3Cr", "space_group": "Cmmm", "property": "magnetic ground state among collinear orders", "method": {"name": "r²SCAN", "program": "dft", "known_error": "On metals of V to Ni other than oxides and halides in our tests, it told rightly whether a magnet has a net moment or is an antiferromagnet in 82 of 96, made strong magnets' net moments 14% too large on average, and gave moments to 13 of 22 that have no magnetic order. Its competing phases and elements may have used any of our builds. Put on one zero, their energies agreed within 0.13 meV per atom in nine of ten, but about one magnetic run in fifty ended in another state."}, "notes": ["The moments are spins alone, and a site's is that within a sphere whose radius is about 0.4 of its atom's shortest bond.", "A label such as Mo1 counts that element's sites, in the structure's order.", "r²SCAN puts the magnetic metals Cr, Fe and Co too low in energy beside many of their compounds, so one that has been made can seem unstable, most of all where that element is among its competing phases.", "Plain r²SCAN's moments in the antiferromagnetic metals that we tested were about right where the measured ones are large, but 1 to 2 μB too high where those are about 2 μB or less. Plain r²SCAN also gives moments, small or large, to many metals that have no magnetic order."], "caution": "Some of these results are doubtful; see the notes after them.", "structure": {"cell": {"a": 3.121, "b": 4.39, "c": 8.778}, "sites": [["Mo", "2a", 0, 0, 0], ["Mo", "4l", 0, 0.5, 0.2552], ["Cr", "2d", 0, 0, 0.5]], "relaxed_in": "r²SCAN", "starting_structure": "a calculated one from the Alexandria database"}, "values": {"magnetic_order": "antiferromagnetic", "kind_of_order_is_decided_in_this_method": true, "net_moment_μB_per_formula_unit": 0.0, "site_moments_μB": {"Mo1": [0.29, -0.29], "Mo2": [0.49, -0.49], "Cr": [2.31, -2.31]}, "list_of_orders": [{"order": "the ground state's order (spins opposed in all of the Cr–Cr pairs at 2.69 Å and none at 8.78 Å)", "energy_meV_per_magnetic_atom": -306}, {"order": "spins opposed in all of the Cr–Cr pairs at 2.69 Å and all at 8.78 Å", "energy_meV_per_magnetic_atom": -205}, {"order": "spins opposed in half of the Cr–Cr pairs at 2.69 Å and none at 8.78 Å", "energy_meV_per_magnetic_atom": -18.7}, {"order": "no moments", "energy_meV_per_magnetic_atom": 0}]}, "ground_state": {"method": "r²SCAN", "program": "dft", "energy_above_hull_meV_per_atom": 82}, "notes_on_the_results": {"notes": ["By their coarse meshes of k-points, the list's energies can be several meV off.", "Spins are opposed in all of the Cr–Cr pairs at 2.69 Å and in none at 3.12 Å. The spins form alternating (010) layers, 2.2 Å apart.", "This is the lowest state found from 22 collinear starts. The list's distances and energies, per Cr, are from rougher runs with fewer k-points, on one structure close to the final one. With the two compared states relaxed and with the full k-points, this state lies 217 meV per Cr below the state without moments."]}}